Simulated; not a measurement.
{"formula": "K2CaSi2O5(CO3)", "space_group": "P6_322", "property": "band gap", "method": {"name": "HSE06, without phonons or spin–orbit coupling, but for the values that name the coupling", "program": "dft", "known_error": "In our tests on crystals other than halides to which it gave 4 to 6 eV, HSE06 missed 14 measured band gaps by 0.4 eV on average, nearly always too narrow, and 28 edges of absorption by as much, either way."}, "structure": {"cell": {"a": 5.035, "c": 17.917}, "sites": [["K", "4e", 0, 0, 0.1296], ["Ca", "2c", "1/3", "2/3", 0.25], ["Si", "4f", "1/3", "2/3", 0.0337], ["C", "2d", "1/3", "2/3", 0.75], ["O", "4f", "1/3", "2/3", 0.1216], ["O", "6g", 0.4037, 0, 0], ["O", "6h", 0.8138, 0.6276, 0.25]], "relaxed_in": "r²SCAN", "starting_structure": "a calculated one from the Open Quantum Materials Database"}, "values": {"band_gap_eV": 5.75, "gap_type": "direct", "valence_top_at": "Γ", "conduction_bottom_at": "Γ", "least_direct_gap_eV": 5.75, "band_gap_with_spin_orbit_eV": 5.75}, "ground_state": {"method": "r²SCAN", "program": "dft", "energy_above_hull_meV_per_atom": 0, "band_gap_eV": 4.55, "magnetic_order": "none"}, "notes_on_the_results": {"notes": ["The valence bands are as high at A, to within 0.01 eV.", "Spin–orbit coupling doesn't change the gap in r²SCAN on this structure, and so is taken not to change HSE06's."]}, "run_times": {"this_property": ["HSE06 single point (28 atoms, 32 k-points): 18 s on 16 vCPUs (AMD EPYC).", "r²SCAN+SOC single point with band energies (28 atoms, 50 k-points, with a search for the band edges over many further k-points): 62 s on 16 vCPUs (AMD EPYC).", "Together these used 21 vCPU-minutes.", "Of these, the runs added for a study of the band edges with spin–orbit coupling (methods run: r²SCAN+SOC) used 17 vCPU-minutes.", "A calculation may also rest on runs that weren't added for it."]}}